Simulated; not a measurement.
{"formula": "Sr6Ag3Fe5O10Se4", "space_group": "C222", "property": "band gap", "method": {"name": "HSE06, without phonons or spin–orbit coupling", "program": "dft", "known_error": "In our tests on 44 magnetic insulators of 3d metals, HSE06 missed the measured gap, mostly an edge of absorption, by 0.7 eV on average, and was usually too wide."}, "notes": ["The least direct gap is taken within one spin.", "HSE06's band edges were sought on its k-mesh, at points where the ground state's bands lie at or near their edges, and where its own levels pointed to a narrower gap. So a place that symmetry doesn't fix is usually taken from those bands, and is only rough.", "HSE06 can hold up moments and open a false gap in a compound that is really a metal, as many with one d electron or a mixed valence are.", "Coordinates of k are in the reciprocal axes of the conventional cell.", "The remaining notes are on the crystal's structure and ground state.", "Without a U, r²SCAN can turn an insulating oxide or halide with moments into a metal.", "r²SCAN can give a metal moments that are too large, or that the real one lacks, and can choose the wrong order."], "caution": "The crystal's structure or ground state is in some doubt; see the notes after the results.", "values": {"band_gap_eV": 1.08, "gap_type": "between opposite spins", "valence_top_at": "near k = (0.2, 1, 0)", "conduction_bottom_at": "Γ", "least_direct_gap_eV": 1.16, "least_direct_gap_at": "Γ"}, "structure": {"cell": {"a": 5.621, "b": 28.379, "c": 5.621}, "sites": [["Ag", "2a", 0, 0, 0], ["Ag", "2b", 0, 0.5, 0], ["Ag", "2c", 0.5, 0, 0.5], ["Sr", "4k", 0.25, 0.25, 0.7505], ["Sr", "8l", 0.2477, 0.3797, 0.7522], ["Fe", "2d", 0, 0, 0.5], ["Fe", "8l", 0.2492, 0.1843, 0.2507], ["O", "4g", 0, 0.1754, 0], ["O", "4g", 0, 0.3249, 0], ["O", "4h", 0, 0.1756, 0.5], ["O", "4h", 0, 0.3244, 0.5], ["O", "4k", 0.25, 0.25, 0.2484], ["Se", "8l", 0.2391, 0.0657, 0.261]], "relaxed_in": "r²SCAN", "starting_structure": "a calculated one from the Materials Project"}, "ground_state": {"method": "r²SCAN", "program": "dft", "energy_above_hull_meV_per_atom": 72, "band_gap_eV": 0.0, "magnetic_order": "ferrimagnetic", "kind_of_order_is_decided_in_this_method": false}, "notes_on_the_results": {"notes": ["The valence top is in the minority spin, and the conduction bottom in the other.", "The structure was relaxed as a metal's, since r²SCAN leaves it no gap.", "The remaining notes are on the crystal's structure and ground state.", "The magnetic order is undecided, since most of the net moment is that of Fe spins, alone or in chains or layers, on which the other spins' couplings largely cancel, and no order was obtained that differs only in that these alternate."]}, "run_times": {"this_property": ["HSE06 single point with band energies (28 atoms, 30 k-points, bands at 8 k-points, spin-polarised): 4.9 min on 32 vCPUs (Intel Xeon)."]}}